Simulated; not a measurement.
{"fragment": "C2H2", "formula": "C2H2", "face": "ε-TaN(10-11)", "about": "Part of a network of reactions for the thermal atomic layer deposition of TaN on itself. The slab was cut from the crystal at rev-vdW-DF2's lattice (a = 5.210, c = 2.913 Å), and is 9.2 Å thick, with its lowest 58% of atoms held and N outermost. In rev-vdW-DF2 it had the lowest surface energy of 12 endings with the film's own formula, of 4 low-index faces that aren't polar, each in its smallest cell. In rev-vdW-DF2's tests of this slab with Cl, CO and an adatom, a finer k-mesh than the energies' moved an energy of adsorption by up to 0.02 eV (0.7%), a wider cell (where the site was the same) by 0.006 eV (0.3%), and more held layers by 0.03 eV (1.1%), where the percentages are of those energies' mean size. Vibrations are taken on a rigid slab, so by the reduced mass the stretch of a bond to one of its N, other than H's, can be a quarter or more too low. The film is taken to be this form of the crystal, though it may grow in another, or be amorphous.", "method": "Plane-wave PAW DFT. rev-vdW-DF2 made the structures and vibrations, from starts that learned potentials proposed, and r²SCAN+rVV10, optB88-vdW and RPBE are single points on those structures. optB88-vdW is close kin to rev-vdW-DF2, so their agreement shows little, and RPBE has no dispersion, so it binds large fragments too weakly. A star marks what is adsorbed. Each fragment is alone in its cell on a clean face, where a film that grows is crowded and rough. Energies are electronic, with no zero-point energy unless they say so. The slab is Ta48N48, with its lowest 56 atoms held, in a cell of 1.12 nm² by 25 Å, with a dipole correction. Its k-mesh is 2×2 shifted for structures and 3×3 shifted for energies, which are extrapolated from a Gaussian smearing of 0.2 eV. Each energy had a search for lower electronic states. rev-vdW-DF2's also tested for a magnet, and the other methods have spin only where it found one. Free molecules and solids were relaxed in rev-vdW-DF2 too, in cells and meshes of their own, and each method has one cutoff for them and the slab. Atoms count as bonded within 1.22 times the sum of their covalent radii plus 0.1 Å, and hollows of different stacking aren't told apart. Wavenumbers are with the slab held still, so by the reduced mass the stretch of a bond to one of its atoms is too low, by up to about half where that atom is much the lighter.", "search": "The learned potential PET-MAD relaxed 40 starts, which were made by docking it at random sites. It then tried 16 changes to the lowest. Another learned potential relaxed 96 more starts. DFT relaxed 4 of the proposed structures.", "known_errors": ["Against 9 binding energies of H, O and small molecules on Ru, Rh and Ir, derived from measurements, the mean absolute error was 0.33 eV (29% of the mean size) in rev-vdW-DF2, 0.49 (43%) in r²SCAN+rVV10, 0.33 (29%) in optB88-vdW and 0.29 (25%) in RPBE. In rev-vdW-DF2, all of them were too strong. RPBE's error is mostly that of NH₃ and two alkanes, which it binds too weakly or not at all. In rev-vdW-DF2, 7 differences between them of over 0.2 eV (0.61 on average) were 25% off, and 100% had the right sign. So rev-vdW-DF2 missed our pass mark (0.2 eV and 25%, with differences under 50% off and 85% right in sign). Trends between faces are barely tested. No measured case had a halogen, a precursor or a large ligand, or was on Mo or a compound.", "A random 75 early fragments were searched again, about three times as hard and from another seed. In rev-vdW-DF2 that found a state over 0.1 eV lower (3% of a mean formation energy) in 6 of them, by at most 0.8 eV. The larger ones among them had had about 50 to 65 starts on PET-MAD, where later ones have 112."], "adsorption_energy_eV": {"reaction": "C2H2(g) → C2H2*", "rev-vdW-DF2": -3.64, "r²SCAN+rVV10": -3.97, "optB88-vdW": -3.6, "RPBE": -2.92, "range": "1.05 eV, 30% of their mean size (0.37 eV without RPBE)", "signs": "agree"}, "formation_energy_eV": {"reaction": "2 CH4(g) → C2H2* + 3 H2(g)", "rev-vdW-DF2": 0.86, "r²SCAN+rVV10": 0.94, "optB88-vdW": 0.83, "RPBE": 1.62, "range": "0.79 eV, 74% of their mean size (0.11 eV without RPBE)", "signs": "agree"}, "desorption": {"about": "Whole, by detailed balance with an ideal gas, assuming that every collision sticks with no barrier, on 15 sites a nm². It may react sooner. The adsorbate's atoms vibrate harmonically on a rigid slab, with imaginary modes and those under 50 cm⁻¹ raised to that, which understates the entropy of what is loosely bound.", "°C": [200, 300, 400], "rev-vdW-DF2_zero_point_change_on_adsorbing_eV": 0.08, "free_energy_of_adsorption_at_10_Pa_eV": {"rev-vdW-DF2": [-2.38, -2.12, -1.86], "r²SCAN+rVV10": [-2.71, -2.45, -2.19], "optB88-vdW": [-2.34, -2.08, -1.82], "RPBE": [-1.66, -1.4, -1.14]}, "log10_rate_constant_per_s": {"rev-vdW-DF2": [-21.1, -14.5, -9.8], "r²SCAN+rVV10": [-24.6, -17.4, -12.3], "optB88-vdW": [-20.7, -14.1, -9.5], "RPBE": [-13.5, -8.1, -4.4], "range": [11.1, 9.3, 7.9], "range_without_RPBE": [3.9, 3.3, 2.8]}}, "in_rev-vdW-DF2": {"bonded": "C to 2 Ta; C to 3 Ta", "bonds_to_the_slab_Å": {"C1–Ta(s)": [2.14, 2.28], "C3–Ta(s)": [2.23, 2.38, 2.62]}, "own_bonds_Å": {"C1–H2": 1.09, "C1–C3": 1.42, "C3–H4": 1.1}, "bader_charge_e": -1.24, "bader_charges_e": {"C1": -0.64, "H2": 0.06, "C3": -0.72, "H4": 0.06}, "work_function_eV": {"clean": 4.28, "with_it": 4.23}, "d_band_centre_of_the_bonded_atoms_when_clean_eV": 0.94, "largest_move_of_a_slab_atom_Å": 0.18, "wavenumbers_cm-1": "271 312 375 443 551 673 838 887 1100 1163 2972 3055", "poses_and_their_eV_above_it_on_the_structures_mesh": [["C to 2 Ta; C to 3 Ta", 0.0], ["C to 3 Ta; C to 2 Ta", 0.0], ["C to 3 Ta; C to 2 Ta", 0.04], ["C to 2 Ta; C to 3 Ta", 0.04]], "structure_Å": "C1 0.00 0.00 0.89; H2 -0.51 0.09 1.85; C3 1.13 -0.82 0.64; H4 1.65 -1.32 1.47; Ta(s) -1.07 -1.19 -0.74; Ta(s) 1.01 1.27 -0.50; Ta(s) 2.31 -1.27 -1.19"}, "run_times": ["a search for a fragment's poses with the learned potential PET-MAD (100 atoms): 235 s on 16 vCPUs (Intel Xeon).", "relaxations with a learned potential, and not DFT (100 atoms): 10 s on one shared H100.", "rev-vdW-DF2 relaxation of a slab, 5 runs (96 to 100 atoms): 72 to 450 s each on 16 vCPUs (AMD EPYC, Intel Xeon).", "rev-vdW-DF2 single point on a slab, with a search for lower electronic states, 3 runs (96 to 100 atoms): 51 to 1,028 s each on 16 vCPUs (AMD EPYC, Intel Xeon).", "r²SCAN+rVV10 single point on a slab, with a search for lower electronic states, 2 runs (96 to 100 atoms): 514 to 1,119 s each on 16 vCPUs (Intel Xeon).", "optB88-vdW single point on a slab, with a search for lower electronic states, 2 runs (96 to 100 atoms): 78 to 418 s each on 16 vCPUs (AMD EPYC, Intel Xeon).", "RPBE single point on a slab, with a search for lower electronic states, 2 runs (96 to 100 atoms): 64 to 153 s each on 16 vCPUs (AMD EPYC, Intel Xeon).", "rev-vdW-DF2 force constants of an adsorbate by finite differences in the DFT code (100 atoms): 1,336 s on 16 vCPUs (Intel Xeon)."]}